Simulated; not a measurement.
{"formula": "Sr2PtZn3Al4", "space_group": "P-4m2", "property": "plasma frequency and Fermi velocity", "method": {"name": "r²SCAN", "program": "The DFT code and BoltzTraP2 26.3.1", "known_error": "In our tests on 28 metals, its plasma frequencies missed the measured ones by 13% in the median and were mostly too high, most of all in the magnets Fe and FeSn, at 1.7 and 2.6 times the measured."}, "notes": ["BoltzTraP2 interpolated the bands from 654 irreducible k-points. The sums over the Fermi surface are at 300 K, without spin–orbit coupling. The plasma frequency is Drude's, unscreened. All electrons are taken to have one mean free path λ, which isn't calculated. Correlations that make electrons heavier are left out."], "values": {"plasma_frequency_eV": 5.29, "rms_fermi_velocity_1e5_m_per_s": 7.22, "resistivity_times_mean_free_path_1e-16_ohm_m2": 13.1, "lowest_plasma_frequency_eV": 4.11, "highest_plasma_frequency_eV": 5.8, "resistivity_times_mean_free_path_along_best_axis_1e-16_ohm_m2": 10.8, "resistivity_times_mean_free_path_along_worst_axis_1e-16_ohm_m2": 22.6}, "structure": {"cell": {"a": 4.327, "c": 10.893}, "sites": [["Sr", "2g", 0, 0.5, 0.2449], ["Pt", "1a", 0, 0, 0], ["Zn", "1b", 0.5, 0.5, 0], ["Zn", "2g", 0, 0.5, 0.638], ["Al", "1c", 0.5, 0.5, 0.5], ["Al", "1d", 0, 0, 0.5], ["Al", "2g", 0, 0.5, 0.8809]], "relaxed_in": "r²SCAN", "starting_structure": "a calculated one from the Alexandria database"}, "ground_state": {"method": "r²SCAN", "program": "dft", "energy_above_hull_meV_per_atom": 84, "magnetic_order": "none"}, "notes_on_the_results": {"notes": ["The plasma frequency is 5.80 eV in the ab plane and 4.11 along c, with a root mean square of 5.29. On their own k-mesh, these sums have 0.42 states per eV and atom at the Fermi level.", "The resistivity times λ is 10.8 × 10⁻¹⁶ Ω m² in the ab plane and 22.6 along c, with a harmonic mean of 13.1."]}, "run_times": {"this_property": ["r²SCAN single point with band energies (10 atoms, 256 k-points, bands at 50 k-points): 26 s on 4 vCPUs (AMD EPYC).", "r²SCAN single point with band energies, 6 runs (10 atoms, 256 k-points): from 11 s (bands at 105 k-points) to 24 s (bands at 654 k-points) on 16 vCPUs, summing to 99 s.", "BoltzTraP2, band interpolation and Boltzmann transport, 4 runs (10 atoms, 6 bands): from 6 s (50 irreducible k-points) to 10 s (654 irreducible k-points) on 4 vCPUs (AMD EPYC), summing to 32 s.", "Together these used 30 vCPU-minutes."]}}